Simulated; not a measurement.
{"series": "Core levels after adsorption of H2S and the thiols, RSH, on Ir(111), with a quarter layer of O in fcc hollows (2×2)", "what_changes": "the group R", "about": "These values are gathered from the members' own records, and the series may have further members that aren't given here. A pair of members is compared in the methods that have both. The methods disagree on it if two put it in opposite orders, each by more than any stated margin, and it's otherwise too close to tell if one is within that margin. Signs are counted likewise. A percentage is null where the mean size is within the margin. Agreement between methods doesn't show that they're right.", "quantities": [{"quantity": "S 2p3/2 binding energy from the Fermi level, in eV", "methods_and_checks": ["Plane-wave PAW DFT in VASP 6.6.1, as the difference of total energies with and without a core hole, corrected on a surface for the hole's periodic images. Each functional takes the same structure, which r²SCAN+rVV10 in our DFT code relaxed, mostly from a learned potential's proposal. Each element's binding energies are tied to one measured line, so the functionals' agreement on their size shows little, and it's their changes between members that test them. The runs have a frozen core, and on our test molecules r²SCAN's 2p shifts of Al, Si, P and S were on average 6 to 7% larger than all-electron PySCF's, by up to 0.6 eV, and some metals' were off by as large a share or more. A small shift whose initial- and final-state parts nearly cancel can be off by a larger one. A member with unlike atoms of an element gives the sort that its note names. Unless the quantity names an element, that atom can be of another element from one member to the next, as the one that binds comes first. Outside metals each face has its own zero, its vacuum level, so a change of binding energy between faces includes that of their potentials, and spectra wouldn't show it as it stands. Members can differ in their site and coverage, and their own records have the known errors."], "members": [{"member": "H2S", "note": "2p3/2 of S in H2S, bonded to 2 H, and to Ir of the surface", "r²SCAN": 163.82, "RPBE": 163.84, "PBEsol": 163.78}, {"member": "MeSH", "note": "2p3/2 of S in MeSH, bonded to H and C, and to Ir of the surface; its sort is unchecked against measurements", "r²SCAN": 163.62, "RPBE": 163.65, "PBEsol": 163.61}, {"member": "EtSH", "note": "2p3/2 of S in EtSH, bonded to H and C, and to Ir of the surface; its sort is unchecked against measurements", "r²SCAN": 163.48, "RPBE": 163.52, "PBEsol": 163.47}, {"member": "BuSH", "note": "2p3/2 of S in BuSH, bonded to H and C, and to Ir of the surface; its sort is unchecked against measurements", "r²SCAN": 163.34, "RPBE": 163.39, "PBEsol": 163.36}], "agreement": {"margin": 0.1, "all methods": {"on_each_member's_sign": {"agree": 4, "disagree": 0}, "on_each_pair's_order": {"agree": 6, "disagree": 0}}, "RPBE against r²SCAN": {"on_each_member's_sign": {"agree": 4, "disagree": 0}, "on_each_pair's_order": {"agree": 6, "disagree": 0}, "mean_difference": 0.035, "mean_absolute_difference_as_percent_of_the_mean_size": 0.0, "mean_absolute_difference_in_changes_between_members_as_percent_of_their_mean_size": 6.3}, "PBEsol against r²SCAN": {"on_each_member's_sign": {"agree": 4, "disagree": 0}, "on_each_pair's_order": {"agree": 6, "disagree": 0}, "mean_difference": -0.01, "mean_absolute_difference_as_percent_of_the_mean_size": 0.0, "mean_absolute_difference_in_changes_between_members_as_percent_of_their_mean_size": 11.4}}}, {"quantity": "shift of the named atom's line from the free molecule's, in eV", "methods_and_checks": ["Plane-wave PAW DFT in VASP 6.6.1, as the difference of total energies with and without a core hole, corrected on a surface for the hole's periodic images. Each functional takes the same structure, which r²SCAN+rVV10 in our DFT code relaxed, mostly from a learned potential's proposal. Each element's binding energies are tied to one measured line, so the functionals' agreement on their size shows little, and it's their changes between members that test them. The runs have a frozen core, and on our test molecules r²SCAN's 2p shifts of Al, Si, P and S were on average 6 to 7% larger than all-electron PySCF's, by up to 0.6 eV, and some metals' were off by as large a share or more. A small shift whose initial- and final-state parts nearly cancel can be off by a larger one. A member with unlike atoms of an element gives the sort that its note names. Unless the quantity names an element, that atom can be of another element from one member to the next, as the one that binds comes first. Outside metals each face has its own zero, its vacuum level, so a change of binding energy between faces includes that of their potentials, and spectra wouldn't show it as it stands. Members can differ in their site and coverage, and their own records have the known errors."], "members": [{"member": "H2S", "note": "2p3/2 of S in H2S, bonded to 2 H, and to Ir of the surface; counted from free H2S's S bonded to 2 H", "r²SCAN": -0.66, "RPBE": -0.89, "PBEsol": -0.69}, {"member": "MeSH", "note": "2p3/2 of S in MeSH, bonded to H and C, and to Ir of the surface; counted from free MeSH's S bonded to H and C; its sort is unchecked against measurements", "r²SCAN": -0.13, "RPBE": -0.33, "PBEsol": -0.16}, {"member": "EtSH", "note": "2p3/2 of S in EtSH, bonded to H and C, and to Ir of the surface; counted from free EtSH's S bonded to H and C; its sort is unchecked against measurements", "r²SCAN": 0.02, "RPBE": -0.17, "PBEsol": -0.01}, {"member": "BuSH", "note": "2p3/2 of S in BuSH, bonded to H and C, and to Ir of the surface; counted from free BuSH's S bonded to H and C; its sort is unchecked against measurements", "r²SCAN": 0.01, "RPBE": -0.16, "PBEsol": 0.01}], "agreement": {"margin": 0.1, "all methods": {"on_each_member's_sign": {"agree": 2, "disagree": 0, "too_close_to_tell": 2}, "on_each_pair's_order": {"agree": 5, "disagree": 0, "too_close_to_tell": 1}}, "RPBE against r²SCAN": {"on_each_member's_sign": {"agree": 2, "disagree": 0, "too_close_to_tell": 2}, "on_each_pair's_order": {"agree": 5, "disagree": 0, "too_close_to_tell": 1}, "mean_difference": -0.198, "mean_absolute_difference_as_percent_of_the_mean_size": 96.3, "mean_absolute_difference_in_changes_between_members_as_percent_of_their_mean_size": 8.7}, "PBEsol against r²SCAN": {"on_each_member's_sign": {"agree": 2, "disagree": 0, "too_close_to_tell": 2}, "on_each_pair's_order": {"agree": 5, "disagree": 0, "too_close_to_tell": 1}, "mean_difference": -0.0225, "mean_absolute_difference_as_percent_of_the_mean_size": 11.0, "mean_absolute_difference_in_changes_between_members_as_percent_of_their_mean_size": 4.1}}}, {"quantity": "shift from the substrate's own line, of a surface atom that the species has changed, in eV", "methods_and_checks": ["Plane-wave PAW DFT in VASP 6.6.1, as the difference of total energies with and without a core hole, corrected on a surface for the hole's periodic images. Each functional takes the same structure, which r²SCAN+rVV10 in our DFT code relaxed, mostly from a learned potential's proposal. Each element's binding energies are tied to one measured line, so the functionals' agreement on their size shows little, and it's their changes between members that test them. The runs have a frozen core, and on our test molecules r²SCAN's 2p shifts of Al, Si, P and S were on average 6 to 7% larger than all-electron PySCF's, by up to 0.6 eV, and some metals' were off by as large a share or more. A small shift whose initial- and final-state parts nearly cancel can be off by a larger one. A member with unlike atoms of an element gives the sort that its note names. Unless the quantity names an element, that atom can be of another element from one member to the next, as the one that binds comes first. Outside metals each face has its own zero, its vacuum level, so a change of binding energy between faces includes that of their potentials, and spectra wouldn't show it as it stands. Members can differ in their site and coverage, and their own records have the known errors."], "members": [{"member": "H2S", "note": "4f7/2 of surface Ir bonded to 9 Ir, and to S of the species", "r²SCAN": -0.29, "RPBE": -0.29, "PBEsol": -0.29}, {"member": "MeSH", "note": "4f7/2 of surface Ir bonded to 9 Ir, and to S of the species; its sort is unchecked against measurements", "r²SCAN": -0.29, "RPBE": -0.29, "PBEsol": -0.29}, {"member": "EtSH", "note": "4f7/2 of surface Ir bonded to 9 Ir, and to S of the species; its sort is unchecked against measurements", "r²SCAN": -0.29, "RPBE": -0.29, "PBEsol": -0.29}, {"member": "BuSH", "note": "4f7/2 of surface Ir bonded to 9 Ir, and to S of the species; its sort is unchecked against measurements", "r²SCAN": -0.32, "RPBE": -0.31, "PBEsol": -0.31}], "agreement": {"margin": 0.1, "all methods": {"on_each_member's_sign": {"agree": 4, "disagree": 0}, "on_each_pair's_order": {"agree": 0, "disagree": 0, "too_close_to_tell": 6}}, "RPBE against r²SCAN": {"on_each_member's_sign": {"agree": 4, "disagree": 0}, "on_each_pair's_order": {"agree": 0, "disagree": 0, "too_close_to_tell": 6}, "mean_difference": 0.0025, "mean_absolute_difference_as_percent_of_the_mean_size": 0.8, "mean_absolute_difference_in_changes_between_members_as_percent_of_their_mean_size": null}, "PBEsol against r²SCAN": {"on_each_member's_sign": {"agree": 4, "disagree": 0}, "on_each_pair's_order": {"agree": 0, "disagree": 0, "too_close_to_tell": 6}, "mean_difference": 0.0025, "mean_absolute_difference_as_percent_of_the_mean_size": 0.8, "mean_absolute_difference_in_changes_between_members_as_percent_of_their_mean_size": null}}}, {"quantity": "C 1s binding energy from the Fermi level, in eV", "methods_and_checks": ["Plane-wave PAW DFT in VASP 6.6.1, as the difference of total energies with and without a core hole, corrected on a surface for the hole's periodic images. Each functional takes the same structure, which r²SCAN+rVV10 in our DFT code relaxed, mostly from a learned potential's proposal. Each element's binding energies are tied to one measured line, so the functionals' agreement on their size shows little, and it's their changes between members that test them. The runs have a frozen core, and on our test molecules r²SCAN's 2p shifts of Al, Si, P and S were on average 6 to 7% larger than all-electron PySCF's, by up to 0.6 eV, and some metals' were off by as large a share or more. A small shift whose initial- and final-state parts nearly cancel can be off by a larger one. A member with unlike atoms of an element gives the sort that its note names. Unless the quantity names an element, that atom can be of another element from one member to the next, as the one that binds comes first. Outside metals each face has its own zero, its vacuum level, so a change of binding energy between faces includes that of their potentials, and spectra wouldn't show it as it stands. Members can differ in their site and coverage, and their own records have the known errors."], "members": [{"member": "MeSH", "note": "1s of C in MeSH, bonded to 3 H and S; its sort is unchecked against measurements", "r²SCAN": 284.75, "RPBE": 284.79, "PBEsol": 284.73}, {"member": "EtSH", "note": "1s of C in EtSH, bonded to 2 H, C and S; its sort is unchecked against measurements", "r²SCAN": 284.8, "RPBE": 284.84, "PBEsol": 284.81}, {"member": "BuSH", "note": "1s of C in BuSH, bonded to 2 H, C and S; its sort is unchecked against measurements", "r²SCAN": 284.67, "RPBE": 284.72, "PBEsol": 284.7}], "agreement": {"margin": 0.1, "all methods": {"on_each_member's_sign": {"agree": 3, "disagree": 0}, "on_each_pair's_order": {"agree": 1, "disagree": 0, "too_close_to_tell": 2}}, "RPBE against r²SCAN": {"on_each_member's_sign": {"agree": 3, "disagree": 0}, "on_each_pair's_order": {"agree": 1, "disagree": 0, "too_close_to_tell": 2}, "mean_difference": 0.0433, "mean_absolute_difference_as_percent_of_the_mean_size": 0.0, "mean_absolute_difference_in_changes_between_members_as_percent_of_their_mean_size": null}, "PBEsol against r²SCAN": {"on_each_member's_sign": {"agree": 3, "disagree": 0}, "on_each_pair's_order": {"agree": 1, "disagree": 0, "too_close_to_tell": 2}, "mean_difference": 0.00667, "mean_absolute_difference_as_percent_of_the_mean_size": 0.0, "mean_absolute_difference_in_changes_between_members_as_percent_of_their_mean_size": null}}}]}